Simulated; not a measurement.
{"material": "amorphous Ta₇₀Si₂₀Ti₁₀ oxide", "family": "optical oxide films and glasses", "design": {"base": "Ta", "second": "Si", "second_percent": 20, "third": "Ti", "third_percent": 10, "fourth": null, "fourth_percent": 0}, "nominal_atomic_percent": {"O": 70.15, "Si": 5.97, "Ta": 20.9, "Ti": 2.99}, "method": "One cell of this glass, which learned potentials quenched from the melt and DFT then relaxed. One cell's values scatter about the glass's. Springs kept the hot anions from pairing. So fast a quench leaves more disorder than a real glass has, and the composition may really crystallise or unmix. VASP then calculated the cells in r²SCAN+rVV10 at one k-point, without spin. A cell counts as relaxed if no force is over 0.15 eV/Å. A learned potential proposes how the ions follow a strain or a field, and directions in which it slides are pinned. That can leave one cell's modulus a fifth too high. The moduli are Voigt's averages, an upper bound. Neighbours are counted within 1.32 times the cation's usual distance to its three nearest anions, and their means are over the cations. The mean bond length averages each kind of bond's median. The formation energy is from the elements' crystals and molecules, whose runs had their own cutoff and k-meshes, with no correction. The electrons' responses are plain r²SCAN's. The spectrum is of independent electrons on a finer mesh, with the empty bands raised by HSE06's shift. Tauc's line is fitted where α is 30,000 to 200,000 per cm, and no gap is given where it ends well below the cells' lowest transitions. The index is at 633 nm, from ε∞ in a finite field, with that spectrum's dispersion.", "check_against_measurements": {"summary": "Against measurements on dense films and bulk glasses of oxides and oxynitrides, this method's mean error, and its root-mean-square error in a change, were: density 1% low and 5% (45 cases); Young's modulus 18% low and 21% (29 cases); index 1% high and 3% (34 cases); dielectric constant κ 3% low and 37% (76 cases); Tauc gap 13% low and 23% (31 cases, and 1 with no value). Over amorphous materials of all sorts, they were 1% high and 2% for 50 bond lengths, and 1% high and 13% for 53 coordination numbers. No formation energy or thermal conductivity was compared.", "properties": {"density": {"bar": "met", "least_change_taken_as_resolved": "12%"}, "Young's modulus": {"bar": "missed, with an error in a change of 21% (23% among films), against a bar of 11% and 64% for predicting no change", "least_change_taken_as_resolved": "26%"}, "refractive index": {"bar": "missed, with an error in a change of 4.1% among films, against a bar of 3.5% and 19% for predicting no change", "least_change_taken_as_resolved": "7%"}, "dielectric constant κ": {"bar": "missed, with an error in a change of 37% (45% among films), against a bar of 15% and 90% for predicting no change", "least_change_taken_as_resolved": "57%"}, "Tauc gap": {"bar": "missed, with an error in a change of 23%, against a bar of 9% and 39% for predicting no change", "least_change_taken_as_resolved": "26%"}, "mean bond length": {"bar": "missed, with an error in a change of 2.7% among films, against a bar of 2% and 22% for predicting no change", "least_change_taken_as_resolved": "4%"}, "mean coordination number": {"bar": "missed, with an error in a change of 13% (15% among films), against a bar of 10% and 69% for predicting no change", "least_change_taken_as_resolved": "17%"}}}, "atoms_in_the_cell": {"O": 73, "Si": 6, "Ta": 22, "Ti": 3}, "density_g_per_cm3": 6.246, "youngs_modulus_gpa": 98.016, "mean_coordination": 5.323, "mean_bond_length_angstrom": 1.903, "formation_energy_ev_per_atom": -3.031, "static_dielectric_constant": 14.516, "refractive_index": 2.002, "tauc_gap_ev": 4.791, "bulk_modulus_gpa": 78.126, "shear_modulus_gpa": 37.964, "electronic_dielectric_constant": 3.858, "hse06_gap_between_levels_at_gamma_ev": 4.637, "failures": [], "structure_from_the_learned_potential": {"cubic_cell_side_angstrom": 11.372, "positions_angstrom": {"O": [[5.764, 8.724, 8.251], [0.139, 0.031, 2.824], [6.902, 8.509, 11.353], [6.521, 7.682, 5.787], [1.197, 9.497, 0.599], [5.897, 0.111, 3.731], [3.005, 7.419, 3.895], [0.379, 1.913, 6.091], [11.152, 3.086, 3.761], [2.008, 1.117, 1.114], [3.884, 0.561, 5.394], [10.89, 4.525, 5.666], [11.062, 7.322, 0.791], [4.817, 6.193, 9.046], [7.267, 3.504, 8.188], [9.436, 2.973, 10.677], [2.1, 6.124, 10.48], [2.052, 3.777, 5.485], [3.639, 6.486, 1.446], [5.697, 5.35, 11.177], [3.844, 6.083, 6.544], [10.212, 6.798, 7.725], [9.368, 9.197, 1.512], [1.864, 1.571, 3.952], [6.653, 10.266, 6.285], [2.916, 3.704, 8.721], [10.619, 1.734, 1.278], [4.227, 8.18, 10.863], [3.903, 8.619, 6.275], [4.723, 8.71, 2.156], [3.42, 1.223, 10.172], [1.191, 3.711, 1.53], [0.068, 8.51, 3.245], [0.493, 8.408, 9.091], [8.738, 6.346, 1.284], [1.604, 10.441, 5.9], [8.125, 10.376, 4.004], [5.265, 0.635, 7.802], [10.564, 1.37, 8.971], [5.725, 4.559, 4.966], [7.716, 5.307, 3.512], [10.4, 5.873, 3.365], [9.043, 3.487, 2.257], [10.315, 10.256, 10.548], [8.415, 3.878, 5.484], [8.025, 5.497, 9.926], [3.897, 10.774, 0.711], [2.67, 1.425, 7.458], [5.763, 10.672, 10.222], [8.455, 0.36, 11.213], [5.514, 4.216, 2.372], [0.791, 2.935, 10.181], [0.962, 7.95, 6.156], [6.881, 10.379, 1.506], [7.953, 0.428, 8.118], [4.7, 3.377, 7.07], [6.463, 5.652, 7.38], [2.494, 9.88, 3.581], [6.649, 1.947, 5.756], [3.412, 4.235, 0.044], [10.388, 3.934, 8.441], [1.382, 5.385, 7.584], [5.446, 6.618, 3.39], [8.546, 7.832, 3.713], [9.461, 7.961, 10.421], [5.334, 3.232, 9.802], [8.044, 1.109, 2.438], [4.506, 1.907, 1.054], [8.102, 9.778, 9.381], [11.041, 5.165, 10.861], [7.069, 2.938, 0.46], [10.553, 10.248, 7.718], [9.366, 8.703, 6.223]], "Si": [[10.619, 2.844, 9.606], [3.437, 0.893, 0.398], [0.489, 3.276, 5.233], [6.12, 5.176, 3.536], [4.154, 7.308, 2.736], [7.261, 11.176, 2.886]], "Ta": [[9.46, 6.19, 10.987], [9.559, 11.173, 8.926], [5.699, 0.39, 5.592], [1.455, 4.364, 11.182], [3.913, 6.305, 10.904], [8.753, 2.019, 0.867], [2.412, 8.706, 5.211], [1.995, 0.852, 5.748], [2.999, 4.501, 6.987], [6.769, 3.756, 6.365], [5.281, 7.292, 7.137], [6.378, 4.857, 9.24], [6.476, 10.537, 8.525], [0.772, 1.912, 2.334], [9.962, 7.485, 2.415], [8.349, 9.743, 0.05], [4.039, 2.088, 8.612], [5.331, 3.543, 0.629], [5.247, 9.443, 0.466], [7.943, 8.85, 5.15], [9.355, 4.373, 3.808], [1.03, 9.878, 2.429]], "Ti": [[10.997, 5.231, 7.391], [11.022, 8.42, 7.399], [11.324, 8.705, 10.778]]}}, "structure_relaxed_by_dft": {"cubic_cell_side_angstrom": 11.323, "positions_angstrom": {"O": [[5.665, 8.595, 8.24], [0.072, 0.165, 2.94], [6.922, 8.348, 0.018], [6.514, 7.482, 5.828], [1.181, 9.457, 0.536], [5.924, 0.797, 3.273], [2.9, 7.486, 3.846], [0.491, 1.955, 5.944], [11.236, 3.176, 3.625], [1.904, 0.641, 1.271], [4.077, 0.422, 5.337], [10.781, 4.507, 5.582], [11.056, 7.262, 0.753], [4.927, 6.127, 9.087], [7.351, 3.375, 8.28], [9.273, 3.151, 10.69], [2.223, 6.059, 10.316], [2.052, 3.948, 5.396], [3.68, 6.451, 1.492], [5.767, 5.188, 11.202], [3.771, 5.877, 6.719], [10.131, 6.858, 7.582], [9.329, 9.158, 1.397], [2.063, 1.658, 3.84], [6.452, 10.156, 6.289], [2.835, 3.72, 9.023], [10.649, 1.74, 1.103], [4.207, 8.106, 10.824], [3.883, 8.415, 6.255], [4.823, 8.654, 2.232], [3.196, 1.217, 10.214], [1.388, 3.403, 1.14], [0.132, 8.654, 3.073], [0.509, 8.393, 8.99], [8.788, 6.294, 1.302], [1.789, 10.547, 5.956], [7.346, 10.395, 4.075], [5.071, 0.563, 8.123], [10.098, 1.548, 8.775], [5.688, 4.417, 5.085], [7.632, 5.339, 3.595], [10.321, 5.932, 3.408], [8.975, 3.41, 2.31], [10.255, 10.208, 10.398], [8.368, 3.739, 5.46], [8.028, 5.513, 9.908], [3.947, 10.663, 0.684], [2.869, 2.026, 7.148], [5.854, 10.497, 10.245], [8.452, 0.39, 10.988], [5.452, 4.169, 2.492], [0.583, 2.842, 9.873], [0.89, 8.052, 6.07], [6.852, 10.394, 1.366], [7.789, 0.341, 7.967], [4.824, 3.512, 7.457], [6.546, 5.54, 7.415], [2.52, 9.966, 3.566], [6.534, 1.812, 5.927], [3.501, 4.243, 0.1], [10.052, 4.118, 8.379], [1.274, 5.156, 7.663], [5.301, 6.537, 3.588], [8.555, 8.017, 3.684], [9.451, 7.879, 10.34], [5.375, 3.036, 9.937], [8.47, 0.807, 2.388], [4.218, 1.906, 1.162], [8.066, 9.649, 9.232], [11.166, 5.117, 10.718], [6.935, 2.617, 0.714], [10.559, 10.334, 7.638], [9.174, 8.818, 6.268]], "Si": [[10.336, 2.97, 9.482], [3.312, 0.775, 0.458], [0.542, 3.356, 5.136], [6.03, 5.119, 3.676], [4.127, 7.294, 2.792], [7.181, 11.264, 2.676]], "Ta": [[9.546, 6.119, 10.97], [9.424, 11.155, 8.833], [5.882, 0.299, 5.142], [1.607, 4.209, 10.704], [3.985, 6.206, 10.927], [8.754, 1.958, 0.83], [2.406, 8.767, 5.203], [2.187, 0.995, 5.598], [2.906, 4.276, 7.106], [6.786, 3.644, 6.471], [5.221, 7.108, 7.195], [6.442, 4.757, 9.284], [6.372, 10.42, 8.446], [0.769, 1.97, 2.25], [10.001, 7.549, 2.403], [8.29, 9.664, 11.259], [4.134, 2.07, 8.767], [5.253, 3.436, 0.782], [5.264, 9.313, 0.463], [7.752, 8.767, 5.192], [9.269, 4.401, 3.81], [1.128, 10.108, 2.331]], "Ti": [[10.856, 5.267, 7.303], [10.941, 8.502, 7.349], [11.295, 8.686, 10.691]]}}, "run_times": ["melt and quench on the learned potential PET-MAD-S 1.6 (with VASP's single points, to correct its pressure), 6 runs (97 to 104 atoms): 7,123 to 11,024 s each on 4 vCPUs (AMD EPYC).", "r²SCAN+rVV10 relaxation in VASP, 6 runs (97 to 104 atoms): 714 to 3,925 s each on 16 vCPUs (AMD EPYC).", "r²SCAN response to a field in VASP, 4 runs (97 to 104 atoms): 2,744 to 3,078 s each on 16 vCPUs (AMD EPYC).", "r²SCAN response to a field in VASP (again, by damped steps, as the Born charges had missed their sum rule), 2 runs (97 atoms): 3,798 to 6,361 s each on 16 vCPUs (AMD EPYC).", "r²SCAN+rVV10 force constants in VASP, 4 runs (97 to 104 atoms): 510 to 1,220 s each on 16 vCPUs (AMD EPYC, Intel Xeon).", "r²SCAN+rVV10 elastic constants in VASP, 6 runs (97 to 104 atoms): 1,099 to 1,867 s each on 16 vCPUs (AMD EPYC).", "HSE06 levels in VASP, 4 runs (97 to 104 atoms): 201 to 506 s each on 16 vCPUs (AMD EPYC, Intel Xeon).", "r²SCAN optical spectrum in VASP, 4 runs (97 to 104 atoms): 913 to 1,314 s each on 16 vCPUs (AMD EPYC)."]}